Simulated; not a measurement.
{"formula": "LaAgAu2Al2", "space_group": "P-3m1", "property": "electric field gradients and quadrupole couplings", "method": {"name": "r²SCAN", "program": "dft", "known_error": "These runs use's own PAW data, which differ from the ground state's."}, "notes": ["The gradients are for atoms at rest. Vzz is the tensor's principal value of largest size. A coupling is the size of eQVzz/h, for the isotope's tabulated quadrupole moment Q (Stone, IAEA, INDC(NDS)-0833, 2021).", "Spin–orbit coupling is left out, which can move the gradients at and beside Au. In our tests it moved some heavy elements' by next to nothing, and Bi's in Bi₂Se₃ by over half."], "caution": "Some of these results are doubtful; see the notes after them.", "structure": {"cell": {"a": 4.428, "c": 7.26}, "sites": [["La", "1a", 0, 0, 0], ["Ag", "1b", 0, 0, 0.5], ["Au", "2d", "1/3", "2/3", 0.2811], ["Al", "2d", "1/3", "2/3", 0.6626]], "relaxed_in": "r²SCAN", "starting_structure": "a calculated one from the Alexandria database"}, "values": {"sites": {"La": {"Vzz_1e21_V_per_m2": -3.71, "asymmetry": 0.0, "isotope": "139La", "quadrupole_coupling_size_MHz": 18.5, "highest_NQR_line_MHz": 3.96}, "Ag": {"Vzz_1e21_V_per_m2": 1.41, "asymmetry": 0.0}, "Au": {"Vzz_1e21_V_per_m2": 6.77, "asymmetry": 0.0, "Vzz_axis": "along c (towards a neighbouring Al)", "isotope": "197Au", "quadrupole_coupling_size_MHz": 89.6, "highest_NQR_line_MHz": 44.8}, "Al": {"Vzz_1e21_V_per_m2": 1.3, "asymmetry": 0.0, "isotope": "27Al", "quadrupole_coupling_size_MHz": 4.62, "highest_NQR_line_MHz": 1.39}}}, "ground_state": {"method": "r²SCAN", "program": "dft", "energy_above_hull_meV_per_atom": 68, "magnetic_order": "none"}, "notes_on_the_results": {"notes": ["By Löwdin's projections in the DFT code, Au's d orbitals hold 9.57 electrons, and dxy + dx²−y² − (dxz + dyz)/2 − dz² is −0.03, with z along the axis of Vzz. These counts move charge from anions to cations, so they compare only between sites with like neighbours, and to about 0.03 electron. A positive imbalance makes Vzz more positive, but uneven p orbitals, which aren't counted, often outweigh it.", "The gradient at Au is less sure than the known error says. Those of linear gold(I) were 11 to 38% too small, and those of square-planar gold(III) up to 1.9 mm/s off, most of all where the measured one is near zero.", "At La, Ag and Al, a coarser mesh of k-points may change the gradient by up to a quarter, or by 0.04 × 10²¹ V/m² where it is small."]}, "run_times": {"this_property": ["r²SCAN single point with electric field gradients (6 atoms, 3,600 k-points): 50 s on 4 vCPUs (Intel Xeon).", "r²SCAN single point with electric field gradients on a coarser k-mesh as a check (6 atoms, 1,944 k-points): 18 s on 4 vCPUs (Intel Xeon).", "r²SCAN single point (6 atoms, 847 k-points): 13 s on 4 vCPUs (AMD EPYC).", "Together these used 5.4 vCPU-minutes."]}}